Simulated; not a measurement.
{"material": "amorphous Ga₁₄Ge₁₁S₇₅", "nominal_atomic_percent": {"Ga": 14.0, "Ge": 11.0, "S": 75.0}, "how_its_cells_were_made": "A learned potential (a NEP) cooled 6 melts of about 100 atoms (starting temperature 1200 K) at 0.7 K/ps, under 0.3 GPa, and another, PET-MAD, annealed them. VASP, in r²SCAN+rVV10 without spin, then relaxed each glass's atoms and volume at 0 K. The melts were cooled under a load, which was chosen to bring six trial glasses near their measured densities. So fast a quench leaves more disorder than a real glass has, and the composition may really crystallise or unmix.", "cell": "Number 2 of 6. One cell's values scatter about the glass's.", "atoms_in_the_cell": {"Ga": 14, "Ge": 11, "S": 75}, "structure": {"method": "A learned potential's quench, last relaxed in r²SCAN+rVV10 by our DFT code.", "cubic_cell_side_angstrom": 13.587, "positions_angstrom": {"Ga": [[0.4, 13.38, 13.48], [1.74, 10.15, 7.82], [9.96, 7.22, 3.51], [2.84, 1.25, 1.88], [8.74, 8.1, 7.02], [1.97, 7.78, 1.32], [7.73, 9.4, 2.29], [2.87, 1.3, 11.74], [0.69, 6.78, 8.55], [9.99, 0.33, 9.08], [9.72, 1.22, 2.72], [10.07, 9.69, 13.22], [12.47, 8.67, 5.82], [10.83, 8.15, 9.23]], "Ge": [[1.2, 1.84, 5.32], [5.74, 8.63, 4.95], [4.13, 0.51, 8.61], [9.87, 0.73, 5.61], [6.7, 10.23, 12.28], [4.27, 2.66, 6.49], [4.82, 10.8, 9.69], [8.17, 12.44, 0.78], [13.15, 2.07, 2.44], [11.82, 11.77, 11.15], [11.24, 6.3, 0.49]], "S": [[3.94, 9.76, 7.98], [0.95, 8.2, 6.78], [5.0, 3.6, 2.62], [3.93, 6.75, 0.49], [1.44, 2.98, 1.71], [7.52, 1.66, 7.58], [11.32, 2.2, 1.33], [10.61, 0.0, 11.22], [2.37, 9.87, 2.02], [12.89, 10.32, 4.36], [2.63, 9.64, 4.07], [8.84, 12.13, 8.14], [2.47, 13.5, 9.97], [4.09, 4.45, 11.6], [8.93, 6.32, 5.48], [6.47, 7.69, 3.07], [4.38, 2.73, 8.74], [0.75, 10.36, 9.86], [8.79, 7.25, 9.08], [13.2, 11.38, 12.87], [2.41, 7.41, 10.05], [8.09, 1.57, 9.49], [6.46, 5.0, 7.46], [13.09, 11.9, 9.32], [10.25, 11.68, 0.68], [9.83, 5.58, 2.03], [13.29, 5.4, 0.78], [1.76, 13.48, 3.5], [5.98, 4.01, 5.79], [10.41, 10.01, 10.89], [7.14, 9.54, 6.38], [12.02, 6.63, 4.78], [13.18, 1.52, 12.18], [7.96, 8.75, 13.46], [4.68, 2.6, 12.24], [10.8, 9.31, 7.23], [11.2, 1.1, 7.35], [10.67, 5.36, 12.11], [2.96, 5.22, 13.2], [0.56, 6.41, 2.38], [12.82, 2.56, 4.56], [9.57, 3.69, 12.65], [4.07, 0.42, 6.34], [11.75, 8.43, 0.4], [6.55, 9.5, 10.19], [13.04, 11.77, 5.82], [0.02, 3.4, 7.9], [7.61, 4.03, 12.25], [1.58, 4.68, 8.37], [12.39, 6.65, 9.71], [2.66, 3.51, 5.18], [6.83, 5.17, 0.2], [6.86, 4.18, 2.02], [3.53, 10.99, 11.59], [13.57, 13.36, 2.42], [4.92, 1.51, 2.61], [7.34, 12.32, 12.27], [6.79, 11.43, 2.19], [9.05, 2.46, 4.54], [2.67, 13.45, 0.0], [0.87, 1.6, 7.57], [10.43, 13.0, 3.94], [4.99, 6.57, 7.65], [1.32, 8.39, 12.76], [4.44, 10.44, 4.54], [1.31, 6.77, 11.64], [1.41, 11.92, 6.46], [9.75, 9.37, 3.28], [1.13, 2.76, 11.75], [4.59, 10.04, 13.06], [8.14, 1.01, 1.11], [4.37, 6.99, 5.78], [8.03, 13.21, 6.68], [10.78, 5.61, 6.11], [5.78, 12.77, 9.23]]}}, "density": {"method": "The volume that VASP's r²SCAN+rVV10 gave after the learned potential's quench.", "known_error": "It was about 4% under the measured density in 32 chalcogenide glasses and films.", "g_per_cm3": 2.77}, "thermal_conductivity": {"method": "Calculated by the harmonic theory of Allen and Feldman, in r²SCAN+rVV10 without spin, by our plane-wave PAW DFT code. That relaxed the cell's atoms again at its volume, to 0.003 eV/Å, and found its force constants by perturbation theory, at 420 eV and Γ. They were interpolated to 4×4×4 wavevectors. The long-ranged forces of the Born charges are left out in this cell, where the filled and empty levels at that k-point, which may be a defect's, lie within 0.5 eV, and the levels there are smeared by 0.05 eV. A mode's diffusivity sums its couplings to the others by the heat flux, and we gave that sum's delta function a Gaussian's standard deviation of 0.61 meV, which is four spacings of the lower half of the modes. The modes have Bose–Einstein statistics, and the structure is frozen at every temperature. Anharmonicity, the long free paths of sound waves, any electrons' heat and a film's interfaces are left out.", "known_error": "It usually reads low, and it failed its check on changes. For about 35 chalcogenide glasses and films at room temperature, it gave a median of about 0.75 of the measured value, and 0.6 to 1.15 for eight in ten. Most bulk selenides read about 0.7, as did Ge₂Sb₂Te₅, the best-measured film, while one laboratory's films and two Te-rich glasses mostly read high. It followed the changes among bulk Ge–Ga–Se glasses, but among like tellurides it did worse than assuming none. Other temperatures are unchecked, and many such glasses soften or crystallise below 600 K.", "at_300_k_w_per_m_k": 0.206, "along_x_y_and_z_at_300_k_w_per_m_k": [0.235, 0.156, 0.227], "by_temperature_w_per_m_k": {"100 K": 0.174, "150 K": 0.191, "200 K": 0.199, "250 K": 0.204, "300 K": 0.206, "400 K": 0.209, "500 K": 0.211, "600 K": 0.211}}, "run_times": ["r²SCAN+rVV10 relaxation, perturbation theory and Allen–Feldman sums in our DFT code (100 atoms): 627 s on 16 vCPUs (AMD EPYC)."]}